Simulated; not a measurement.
{"formula": "BaHI", "space_group": "P4/nmm", "property": "Seebeck coefficient against doping and temperature", "of": {"carriers": "holes"}, "method": {"name": "Boltzmann equation at a constant relaxation time, on HSE06's bands with spin–orbit coupling, as our own script fitted them to its levels and r²SCAN's", "program": "The DFT code and BoltzTraP2 26.3.1", "known_error": "In our only tests with gaps over 1 eV in r²SCAN, on three oxides and TiCoSb, whose gaps reach 2.2 eV, it fell short of all 14 measured coefficients, typically by a third."}, "notes": ["BoltzTraP2 interpolated the bands from 105 k-points that symmetry leaves distinct, and misses further points near the edges by about 1 meV.", "Each mass is that of one parabolic band with as many holes and the same conductivity or Seebeck coefficient.", "The values without an axis are for grains of all orientations side by side.", "While one sign of carrier conducts, the coefficient depends on how the relaxation time changes with energy, and not on its length. The second set of values has scattering in proportion to the density of states, which in doped crystals missed measurements by more, nearly always falling short, and sometimes had the wrong sign.", "Doping only moves the Fermi level in the static crystal's bands, which is crude at 10²¹ per cm³. Phonon drag and polarons are left out, and whether the crystal can be so doped or so heated isn't calculated.", "The remaining notes are on the crystal's structure and ground state.", "The gap in r²SCAN+rVV10 is typically 20 to 30% too narrow, by our tests."], "values": {"net_doping_per_cm3": [1e+18, 1e+19, 1e+20, 1e+21], "seebeck_coefficient_microvolt_per_K": {"300 K": [444, 251, 95, 51], "600 K": [548, 352, 175, 88], "900 K": [625, 428, 244, 117]}, "seebeck_coefficient_with_scattering_by_density_of_states_microvolt_per_K": {"300 K": [386, 197, 50, -20], "600 K": [477, 281, 102, -1], "900 K": [535, 338, 150, 25]}, "seebeck_coefficient_by_axis_microvolt_per_K": {"a": {"300 K": [446, 254, 97, 62], "600 K": [555, 360, 185, 104], "900 K": [641, 444, 261, 135]}, "c": {"300 K": [442, 249, 91, 31], "600 K": [538, 342, 162, 56], "900 K": [603, 405, 218, 79]}}, "conductivity_over_relaxation_time_1e18_per_ohm_m_s": {"300 K": [0.04, 0.39, 3.5, 21], "600 K": [0.034, 0.34, 3.1, 21], "900 K": [0.028, 0.28, 2.7, 19]}, "conductivity_over_relaxation_time_by_axis_1e18_per_ohm_m_s": {"a": {"300 K": [0.032, 0.31, 2.8, 21], "600 K": [0.028, 0.28, 2.6, 20], "900 K": [0.025, 0.25, 2.4, 20]}, "c": {"300 K": [0.056, 0.55, 4.7, 23], "600 K": [0.046, 0.45, 4.1, 21], "900 K": [0.036, 0.35, 3.2, 18]}}, "fermi_level_below_the_valence_band_top_eV": {"300 K": [-0.07, 0.0, 0.1, 0.33], "600 K": [-0.2, -0.08, 0.07, 0.31], "900 K": [-0.36, -0.18, 0.01, 0.28]}, "conductivity_mass_in_electron_masses": {"300 K": [0.71, 0.72, 0.81, 1.3], "600 K": [0.83, 0.84, 0.91, 1.4], "900 K": [0.99, 1.0, 1.1, 1.5]}, "seebeck_mass_in_electron_masses": {"300 K": [0.68, 0.69, 0.73, 1.7], "600 K": [0.76, 0.77, 0.83, 1.5], "900 K": [0.92, 0.93, 1.0, 1.5]}, "highest_power_factor_over_relaxation_time_1e10_W_per_m_K2_s": {"300 K": 5.6, "600 K": 16, "900 K": 27}, "doping_at_that_power_factor_per_cm3": {"300 K": 1e+21, "600 K": 1e+21, "900 K": 1e+21}, "seebeck_coefficient_at_that_power_factor_microvolt_per_K": {"300 K": 51, "600 K": 88, "900 K": 117}, "with_a_coefficient_of_at_least_100_microvolt_per_K": {"highest_power_factor_over_relaxation_time_1e10_W_per_m_K2_s": {"300 K": 3.3, "600 K": 13}, "doping_at_that_power_factor_per_cm3": {"300 K": 5e+19, "600 K": 5e+20}, "seebeck_coefficient_at_that_power_factor_microvolt_per_K": {"300 K": 136, "600 K": 101}}, "gap_of_these_bands_eV": 3.46}, "structure": {"origin_choice": 2, "cell": {"a": 4.713, "c": 7.689}, "sites": [["Ba", "2c", 0.25, 0.25, 0.1731], ["H", "2a", 0.75, 0.25, 0], ["I", "2c", 0.25, 0.25, 0.6591]], "relaxed_in": "r²SCAN+rVV10", "starting_structure": "a measured one from the Crystallography Open Database"}, "ground_state": {"method": "r²SCAN+rVV10", "program": "dft", "energy_above_hull_meV_per_atom": 0, "magnetic_order": "none"}, "notes_on_the_results": {"notes": ["The bands are r²SCAN's, corrected by a fit to HSE06's own levels at 58 k-points. Near the edges the fit misses a point that is left out of it by about 1 meV, on average.", "The bands have a gap of 3.46 eV, against a gap of 3.01 eV in r²SCAN with spin–orbit coupling.", "Within 0.3 eV of their top, the valence bands have maxima at Z (one valley). Valleys with a barrier of under 15 meV between them count as one.", "The highest power factor is sought among the dopings of 10¹⁷ to 10²¹ per cm³ that give the coefficient the carriers' own sign, and leave the Fermi level within 0.5 eV of the gap. At 300, 600 and 900 K it is still rising at one of those limits. At 300 and 600 K its coefficient is under 100 μV/K in size, so the carriers' own conduction of heat would leave a poor thermoelectric."]}, "run_times": {"this_property": ["r²SCAN single point, 2 runs (6 atoms): 5 s (75 k-points) and 5 s (216 k-points) on 4 vCPUs (AMD EPYC).", "r²SCAN single point with band energies, 3 runs (6 atoms, 75 k-points): from 3 s (bands at 18 k-points) to 5 s (bands at 5 k-points) on 4 vCPUs (AMD EPYC), summing to 13 s.", "r²SCAN+SOC single point with band energies, 2 runs (6 atoms, 75 k-points): 6 s (bands at 32 k-points) and 15 s (bands at 79 k-points) on 16 vCPUs (AMD EPYC).", "r²SCAN+SOC single point with band energies, 3 runs (6 atoms, 75 k-points): from 9 s (bands at 3 k-points) to 12 s (bands at 19 k-points) on 4 vCPUs (AMD EPYC), summing to 31 s.", "Gaussian-process model of a hybrid's correction to the bands, 3 runs: 1 to 2 s each on 4 vCPUs (Intel Xeon), summing to 4 s.", "HSE06+SOC single point with band energies, 2 runs (6 atoms, 32 k-points, light settings): 52 s (bands at 20 k-points) and 61 s (bands at 28 k-points) on 16 vCPUs (AMD EPYC).", "BoltzTraP2, band interpolation and Boltzmann transport (6 atoms, 6 bands, 105 irreducible k-points): 6 s on 4 vCPUs (Intel Xeon).", "BoltzTraP2, band interpolation and search for valleys (6 atoms, 6 bands, 105 irreducible k-points): 2 s on 4 vCPUs (Intel Xeon).", "Together these used 40 vCPU-minutes."]}}